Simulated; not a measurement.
{"formula": "BiIn3S6", "space_group": "P2_1/m", "property": "vacancy", "of": {"defect": "In vacancy", "site": ["In", "2e", 0.8807, 0.25, 0.0341], "charge": 0}, "method": {"name": "r²SCAN+rVV10 supercell, relaxed in a fixed cell", "program": "dft", "known_error": "In 25 pure metals the vacancy's energy was 0.3 eV from the measured one on average and up to 1.1 eV off, and five vacancies other than O's in compounds with a gap were 0.2 to 1.1 eV too low; no alloy or metallic compound was checked, and of magnetic compounds only two oxides, whose O vacancies were 0.3 and 0.9 eV too high."}, "notes": ["It is in a supercell of 60 atoms that repeats every 10.7 Å.", "In the compound the chemical potential of In is at most its element's, and wherever it is lower, the vacancy costs less by as much.", "Only the neutral defect was calculated, though in a crystal with a gap a charged one may cost less.", "An element's sites are numbered in the order in which the structure lists them.", "The values leave out spin–orbit coupling.", "The remaining notes are on the crystal's structure and ground state.", "Without spin–orbit coupling, the gap in r²SCAN+rVV10 of a compound of Pb, Bi or Po can be far wider than the real one, as it is in PbTe and Bi₂Te₃.", "With spin–orbit coupling a gap in r²SCAN+rVV10 is usually too narrow, so it needn't be nearer the real one than the gap without."], "values": {"formation_energy_with_its_atom_put_in_its_element_eV": 4.01, "the_same_with_no_atom_moved_eV": 5.83, "element_as": "fcc In (space group Fm-3m)", "change_of_net_moment_muB": 1.0}, "structure": {"cell": {"a": 10.711, "b": 3.869, "c": 12.47, "beta": 116.81}, "sites": [["Bi", "2e", 0.1004, 0.25, 0.4104], ["In", "2e", 0.2775, 0.25, 0.7884], ["In", "2e", 0.4703, 0.25, 0.3624], ["In", "2e", 0.8807, 0.25, 0.0341], ["S", "2e", 0.0267, 0.25, 0.763], ["S", "2e", 0.1518, 0.25, 0.1072], ["S", "2e", 0.4869, 0.25, 0.7484], ["S", "2e", 0.6606, 0.25, 0.5795], ["S", "2e", 0.664, 0.25, 0.0651], ["S", "2e", 0.8494, 0.25, 0.4053]], "relaxed_in": "r²SCAN+rVV10", "starting_structure": "a calculated one from the Alexandria database"}, "ground_state": {"method": "r²SCAN+rVV10", "program": "dft", "energy_above_hull_meV_per_atom": 25, "magnetic_order": "none"}, "notes_on_the_results": {"notes": ["Of the sites that DFT relaxed, the cheapest is In3.", "Relaxing moves the nearest atoms: 6 S by between 0.66 Å inwards and 0.37 Å outwards. That counts only the distance from the site, and the whole move is up to 1.06 Å. The distances that shorten by 0.4 Å or more, to under 3.6 Å, are 1 S–S from 4.01 to 1.98 Å, 1 In–S from 4.11 to 2.62 Å, 1 In–S from 3.46 to 2.72 Å and 1 S–S from 3.88 to 3.42 Å. One further In atom moves by 1.5 Å.", "The crystal's gap in r²SCAN+rVV10 is 1.88 eV, and the vacancy leaves 1.0 empty states in it, about 1.0 eV above the valence band. Its filled levels lie up to about 0.1 eV above the valence band.", "Relaxed again without the vacancy, the supercell stays 0.18 eV above the undistorted crystal, so the vacancy is set against the undistorted one, with only 0.05 eV taken off for that. One S lies 8.5 Å away, about as far as the supercell reaches, yet its bond to one Bi, which is 5.7 Å from the defect, goes from 2.88 to 3.01 Å. So the distortion may be that of the defect and its copies together, and a lone one's may differ. A learned potential (PET-OMat) gave DFT its first guesses. It also pushed the atoms around this vacancy to look for other minima, and the lowest that it reached in that way led DFT to the form that counts. Such a search can miss a still lower one. 23 further starting structures for DFT had a new bond between two of the vacancy's anions, or one anion moved into the empty site. Those gave no clearly lower form. Also relaxed: In1 from a pushed guess, 0.27 eV higher (its largest move is S's 1.05 Å and its shortest new contact is S–S at 2.07 Å); In2 from a pushed guess, 0.31 eV higher (its largest move is S's 1.89 Å and its shortest new contact is S–S at 2.03 Å); In2 from a starting structure with an anion in the empty site, 0.34 eV higher (its largest move is S's 1.66 Å and its shortest new contact is S–S at 2.00 Å); In2 from a starting structure with bonded anions, 0.41 eV higher; In1 from a starting structure with an anion in the empty site, 0.43 eV higher; In1 from its first guess, 0.47 eV higher; In2 from a starting structure with bonded anions, 0.49 eV higher; In3 from a starting structure with bonded anions, 0.50 eV higher; In3 from a starting structure with an anion in the empty site, 0.53 eV higher; In1 from a starting structure with an anion in the empty site, 0.62 eV higher; In1 from a starting structure with bonded anions, 0.68 eV higher; In3 from a starting structure with bonded anions, 0.71 eV higher; and 10 more."]}, "run_times": {"this_property": ["The learned potential PET-OMat, relaxations of a supercell with a vacancy (59 atoms, 3 defect positions): 72 s on 16 vCPUs (AMD EPYC).", "r²SCAN+rVV10 relaxation in a fixed cell, 59 runs (6 k-points): from 29 s (59 atoms, 7 steps) to 2.1 min (59 atoms, spin-polarised, 13 steps) on 16 vCPUs (AMD EPYC), summing to 61 min.", "r²SCAN+rVV10 single point, 70 runs: from 8 s (20 atoms, 48 k-points) to 60 s (59 atoms, 16 k-points, spin-polarised) on 16 vCPUs (AMD EPYC), summing to 38 min.", "r²SCAN+rVV10 single point (20 atoms, 18 k-points): 15 s on 4 vCPUs (AMD EPYC).", "Together these used 27 vCPU-hours.", "Its runs, timed or not, include those on the perfect crystal, but not any shared ones behind its element's energy."]}}